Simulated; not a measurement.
{"formula": "Zr3NiGe3", "space_group": "C2/m", "property": "plasma frequency and Fermi velocity", "method": {"name": "r²SCAN", "program": "The DFT code and BoltzTraP2 26.3.1", "known_error": "In our tests on 28 metals, its plasma frequencies missed the measured ones by 13% in the median and were mostly too high, most of all in the magnets Fe and FeSn, at 1.7 and 2.6 times the measured."}, "notes": ["BoltzTraP2 interpolated the bands from 1796 irreducible k-points. The sums over the Fermi surface are at 300 K, without spin–orbit coupling. The plasma frequency is Drude's, unscreened. All electrons are taken to have one mean free path λ, which isn't calculated. Correlations that make electrons heavier are left out."], "values": {"plasma_frequency_eV": 2.23, "rms_fermi_velocity_1e5_m_per_s": 2.55, "resistivity_times_mean_free_path_1e-16_ohm_m2": 29.1, "lowest_plasma_frequency_eV": 2.01, "highest_plasma_frequency_eV": 2.38, "resistivity_times_mean_free_path_along_best_axis_1e-16_ohm_m2": 27.1, "resistivity_times_mean_free_path_along_worst_axis_1e-16_ohm_m2": 31.8}, "structure": {"cell": {"a": 9.988, "b": 3.919, "c": 13.244, "beta": 109.87}, "sites": [["Zr", "4i", 0.0212, 0, 0.3799], ["Zr", "4i", 0.1027, 0, 0.9198], ["Zr", "4i", 0.243, 0, 0.229], ["Ni", "4i", 0.2635, 0, 0.6093], ["Ge", "4i", 0.3566, 0, 0.458], ["Ge", "4i", 0.3769, 0, 0.9245], ["Ge", "4i", 0.4749, 0, 0.7639]], "relaxed_in": "r²SCAN", "starting_structure": "a calculated one from the Alexandria database"}, "ground_state": {"method": "r²SCAN", "program": "dft", "energy_above_hull_meV_per_atom": 10, "magnetic_order": "none"}, "notes_on_the_results": {"notes": ["The plasma frequency is 2.38 eV along a, 2.27 normal to the ab plane and 2.01 along b, with a root mean square of 2.23. On their own k-mesh, these sums have 0.51 states per eV and atom at the Fermi level.", "The resistivity times λ is 27.1 × 10⁻¹⁶ Ω m² along [101], 28.7 at 17° from [10−1] and 31.8 along b, with a harmonic mean of 29.1."]}, "run_times": {"this_property": ["r²SCAN single point with band energies, 8 runs (14 atoms, 225 k-points): from 15 s (bands at 82 k-points) to 46 s (bands at 898 k-points) on 16 vCPUs (AMD EPYC), summing to 4.2 min.", "BoltzTraP2, band interpolation and Boltzmann transport, 4 runs (14 atoms, 6 bands): from 3 s (82 irreducible k-points) to 12 s (1,796 irreducible k-points) on 4 vCPUs (Intel Xeon), summing to 21 s.", "Together these used 69 vCPU-minutes."]}}